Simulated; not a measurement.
{"formula": "Zr4NbZn5", "space_group": "P4/mmm", "property": "magnetic ground state among collinear orders", "method": {"name": "r²SCAN", "program": "dft", "known_error": "On metals with no moment on V to Ni or in an f shell in our tests, it told rightly whether a magnet has a net moment or is an antiferromagnet in 4 of 7, gave moments to 7 of 18 that have no magnetic order, and made weak magnets' moments several times too large. Its competing phases and elements may have used any of our builds. Put on one zero, their energies agreed within 0.13 meV per atom in nine of ten, but about one magnetic run in fifty ended in another state."}, "notes": ["The moments are spins alone, and a site's is that within a sphere whose radius is about 0.4 of its atom's shortest bond.", "A label such as Zr1 counts that element's sites, in the structure's order."], "caution": "Some of these results are doubtful; see the notes after them.", "values": {"magnetic_order": "antiferromagnetic", "kind_of_order_is_decided_in_this_method": true, "net_moment_μB_per_formula_unit": 0.0, "site_moments_μB": {"Zr1": [0.03, -0.03], "Nb": [0.33, -0.33]}, "list_of_orders": [{"order": "the ground state's order (spins opposed in all of the Nb–Nb pairs at 3.37 Å and half at 15.73 Å)", "energy_meV_per_magnetic_atom": -10.3}, {"order": "spins opposed in all of the Nb–Nb pairs at 3.37 Å and all at 15.73 Å", "energy_meV_per_magnetic_atom": -5.0}, {"order": "spins opposed in all of the Nb–Nb pairs at 3.37 Å and none at 15.73 Å", "energy_meV_per_magnetic_atom": -4.9}, {"order": "no moments", "energy_meV_per_magnetic_atom": 0}]}, "structure": {"cell": {"a": 3.362, "c": 15.823}, "sites": [["Zr", "2g", 0, 0, 0.1904], ["Zr", "2g", 0, 0, 0.3964], ["Nb", "1a", 0, 0, 0], ["Zn", "1d", 0.5, 0.5, 0.5], ["Zn", "2h", 0.5, 0.5, 0.0893], ["Zn", "2h", 0.5, 0.5, 0.293]], "relaxed_in": "r²SCAN", "starting_structure": "a calculated one from the Alexandria database"}, "ground_state": {"method": "r²SCAN", "program": "dft", "energy_above_hull_meV_per_atom": 70}, "notes_on_the_results": {"notes": ["By their coarse meshes of k-points, the list's energies can be several meV off.", "In a separate calculation of its elastic constants at 0 K, a strain lowered the structure's energy, so it came out mechanically unstable. These values are for it undistorted.", "Spins are opposed in all of the Nb–Nb pairs at 3.36 Å and in none at 4.75 Å. Only some starts reach its moments, and DFT often gives such a metal moments that the real one lacks, so this one's may not be real.", "This is the lowest state found from nine collinear starts. The list's distances and energies, per Nb, are from rougher runs with fewer k-points, on the structure relaxed from parallel spins. With the two compared states relaxed and with the full k-points, this state lies 14.3 meV per Nb below the state without moments."]}}